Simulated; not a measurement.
{"formula": "Sr2NiAsO6", "space_group": "Fm-3m", "property": "plasma frequency and Fermi velocity", "method": {"name": "r²SCAN+U (U = 2.4 eV on Ni)", "program": "The DFT code and BoltzTraP2 26.3.1", "known_error": "In our tests on 28 metals, its plasma frequencies missed the measured ones by 13% in the median and were mostly too high, most of all in the magnets Fe and FeSn, at 1.7 and 2.6 times the measured."}, "notes": ["BoltzTraP2 interpolated the bands from 242 irreducible k-points. The sums over the Fermi surface are at 300 K, without spin–orbit coupling. The plasma frequency is Drude's, unscreened. All electrons are taken to have one mean free path λ, which isn't calculated. Correlations that make electrons heavier are left out.", "These figures depend on the U, and this method can leave a real Mott insulator metallic.", "These are the figures of the magnetic order that is given, and can change much with that order.", "The remaining notes are on the crystal's structure and ground state.", "r²SCAN+U can choose the wrong magnetic order, or give one to a crystal that really has none."], "caution": "The crystal's structure or ground state is in some doubt; see the notes after the results.", "structure": {"cell": {"a": 7.735}, "sites": [["Sr", "8c", 0.25, 0.25, 0.25], ["Ni", "4a", 0, 0, 0], ["As", "4b", 0.5, 0.5, 0.5], ["O", "24e", 0.2642, 0, 0]], "relaxed_in": "r²SCAN+U (U = 2.4 eV on Ni)", "starting_structure": "a guess, made by putting other elements into a known structure and scaling its cell"}, "values": {"plasma_frequency_eV": 1.37, "rms_fermi_velocity_1e5_m_per_s": 1.02, "resistivity_times_mean_free_path_1e-16_ohm_m2": 31.4, "spin_polarisation_of_current_percent": -100}, "ground_state": {"method": "r²SCAN+U", "program": "dft", "energy_above_hull_meV_per_atom": 164, "magnetic_order": "ferromagnetic"}, "notes_on_the_results": {"notes": ["The mean plasma frequency is 0.03 eV for the majority spin and 1.37 eV for the minority spin, which add in squares. In these sums the two spins have 0.00 and 0.81 states per eV and atom. With one relaxation time, the current's spin polarisation is 100%, in favour of the minority spin.", "The remaining notes are on the crystal's structure and ground state.", "The crystal's relaxation began in space group I4/m with 10 atoms in the primitive cell, and ended within 0.03 Å of the higher symmetry of space group Fm-3m.", "The Ni ions lie on a symmetry axis and, by a rough count from the net moment, may have their d level partly filled. Uniform strains that split it led to no clearly lower state, but no run started from a Jahn–Teller distortion that alternates from ion to ion. So r²SCAN+U could have missed a gap that needs such a distortion, or an order of the orbitals or charges.", "The crystal comes out as a metal with its U, which suits insulators: a U favours moments, and an order of charges or orbitals that would open a gap can be missed."]}, "run_times": {"this_property": ["r²SCAN+U single point with band energies, 3 runs (10 atoms, 9×9×9 k-mesh, spin-polarised): from 17 s (bands at 87 k-points) to 28 s (bands at 320 k-points) on 16 vCPUs (AMD EPYC), summing to 67 s.", "BoltzTraP2, band interpolation and Boltzmann transport, 2 runs (10 atoms, 11 bands): 6 s (87 irreducible k-points) and 7 s (242 irreducible k-points) on 4 vCPUs (AMD EPYC).", "Together these used 19 vCPU-minutes."]}}